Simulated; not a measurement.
{"formula": "La8IrZn2", "space_group": "C2/m", "property": "Bader charges", "method": {"name": "r²SCAN, with Bader's analysis of the density", "program": "our DFT code", "known_error": "In our tests on over 100 crystals, our DFT code's and VASP's mean charges of an element differed by 0.01 e in the median, and by about 0.3 e at most, in perchlorates, where our DFT code's match a calculation with all the electrons."}, "notes": ["Sites are numbered by element in the order of the structure's list, and are given only where an element's atoms differ by 0.05 e or more.", "A Bader charge is not an oxidation state: in a salt it's usually smaller, and in an alloy it also counts how the atoms share the space.", "Our own script averages the atoms' charges, and gives any maximum of the density on a bond between two like atoms of a non-metal or metalloid to those atoms.", "Electrons between the atoms, as in an electride, count as an atom's unless the density has a maximum there.", "The values leave out spin–orbit coupling."], "values": {"mean_charges_e": {"La": 0.71, "Ir": -2.44, "Zn": -1.61}, "charges_of_unlike_sites_e": {"La1": 0.48, "La2": 0.83, "La3": 0.73, "La4": 0.79}, "mean_basin_volumes_Å3": {"La": 29.7, "Ir": 35.7, "Zn": 31.4}}, "structure": {"cell": {"a": 18.628, "b": 5.313, "c": 6.894, "beta": 100}, "sites": [["La", "4i", 0.0876, 0, 0.4262], ["La", "4i", 0.1561, 0, 0.9483], ["La", "4i", 0.2969, 0, 0.6885], ["La", "4i", 0.4711, 0, 0.2061], ["Ir", "2a", 0, 0, 0], ["Zn", "4i", 0.3033, 0, 0.253]], "relaxed_in": "r²SCAN", "starting_structure": "a calculated one from the Alexandria database"}, "ground_state": {"method": "r²SCAN", "program": "our DFT code", "energy_above_hull_meV_per_atom": 40, "magnetic_order": "none"}, "run_times": {"this_property": ["Our DFT code, r²SCAN single point with Bader charges (11 atoms, 288 k-points): 22 s on 16 vCPUs (AMD EPYC)."]}}